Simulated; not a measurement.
{"formula": "VMoO5", "space_group": "P4/n", "property": "relaxed structure and ground state", "method": {"name": "MS2", "program": "VASP 6.6.1", "in_general": "The crystal is relaxed with density functional theory in VASP, a plane-wave PAW code, using MS2, a meta-GGA functional, with spin. DFT starts from a learned potential's guess (PET-MAD or PET-OMat) where that lies near the starting structure, and from the starting structure too where the guess goes far. A few collinear magnetic orders are tried wherever a moment survives, and the relaxation keeps the starting symmetry unless such an order lowers it. All this is at 0 K, for perfectly ordered crystals, without zero-point energy, spin–orbit coupling, a Hubbard U or long-range dispersion forces. VASP gives the energies, forces and stresses, and our own optimiser moves the atoms and the cell, with the stress corrected for the finite cutoff. In our tests, runs on one structure settled in states up to 0.17 eV per atom apart, and volumes were up to 8% too small."}, "structure": {"origin_choice": 2, "cell": {"a": 6.613, "c": 4.355}, "sites": [["V", "2c", 0.25, 0.25, 0.3382], ["Mo", "2a", 0.25, 0.75, 0], ["O", "2c", 0.25, 0.25, 0.7056], ["O", "8g", 0.0351, 0.7143, 0.7659]], "relaxed_in": "MS2", "starting_structure": "a measured one from the Crystallography Open Database", "before_relaxation": {"space_group": "P4/n", "origin_choice": 2, "cell": {"a": 6.608, "c": 4.265}, "sites": [["V", "2c", 0.25, 0.25, 0.3395], ["Mo", "2a", 0.25, 0.75, 0], ["O", "2c", 0.25, 0.25, 0.7327], ["O", "8g", 0.0377, 0.7034, 0.7597]]}}, "values": {"volume_Å3_per_atom": 13.6, "density_g_per_cm3": 3.96, "formation_energy_eV_per_atom": -2.185, "band_gap_eV": 1.62, "least_direct_gap_eV": 1.62, "magnetic_order": "antiferromagnetic", "net_spin_moment_μB_per_formula_unit": 0.0, "largest_atomic_spin_moment_μB": 0.63}, "measured": ["Measured at an unlisted temperature: a = 6.608 Å and c = 4.265 Å (Acta Chemica Scandinavica 20, 722, 1966; COD 1535988). The relaxed volume is 2.3% larger. In the measured cell, the relaxed fractional coordinates put every atom within 0.12 Å of its measured place."], "notes_on_the_results": {"notes": ["Relaxed VMoO₅: space group P4/n, 14 atoms in the primitive cell, 13.60 Å³ per atom, 3.96 g/cm³", "Neighbours: V has 5 O (1 at 1.60 and 4 at 1.95 Å) [VO₅ square pyramid]. Mo has 4 O at 1.76 Å [MoO₄ tetrahedron]. O1 has 1 V at 1.60 Å. O2 has 1 Mo at 1.76 Å and 1 V at 1.95 Å (Mo–O–V 154°). The shortest V–Mo distance is 3.62 Å.", "The strongest bonds, judged by their lengths, form layers, and the shortest contact between those is V–O at 2.76 Å.", "DFT ends in this structure both from the starting structure and from a learned potential's guess.", "Formation energy: −2.185 eV per atom, from bcc V (space group Im-3m), bcc Mo (space group Im-3m) and O₂ molecules.", "Magnetism: antiferromagnetic, with no net moment. Spins are parallel out to 4.36 Å, and opposed in all of the V–V pairs at 4.88 Å and in all at 5.53 Å. The spins form alternating (100) layers, 3.3 Å apart. The moments within atomic spheres, whose radii are about 0.4 of each atom's shortest bond and so grow with it, are V ±0.63, O1 ±0.09 μB.", "No state is clearly lower than this one, of those found from nine collinear starts. On the structure relaxed from parallel spins, rougher runs with fewer k-points give the states these energies in meV per V, by the share of V–V pairs that are opposed: all at 4.34 Å, none at 4.87 Å and none at 6.60 Å, −23; this order (none at 4.34 Å, all at 4.87 Å and none at 6.60 Å), −21; none at 4.34 Å, half at 4.87 Å and half at 6.60 Å, −10.7; none at 4.34 Å, half at 4.87 Å and all at 6.60 Å, −2.0; parallel, 0. With each relaxed and with the full k-points, this state lies 23 meV per V below parallel spins. The list leaves out further states, from −1.1 up.", "Band gap (MS2): 1.62 eV, direct, at M. The valence bands are as high at A, to within 0.01 eV."]}, "run_times": {"this_calculation": ["VASP, MS2 single point, 8 runs (14 atoms, light settings): from 3.4 min (24 k-points, spin-polarised) to 9.6 min (64 k-points, spin-polarised) on 4 vCPUs (AMD EPYC), summing to 51 min.", "VASP, MS2 single point, 8 runs (spin-polarised): from 3.8 min (14 atoms, 128 k-points) to 13 min (28 atoms, 32 k-points, light settings) on 16 vCPUs, summing to 66 min.", "The learned potential PET-OMat, finite-difference Hessian to precondition DFT's relaxation, 11 runs: from 10 s to 14 s (both of those: 14 atoms) on 4 vCPUs (AMD EPYC), summing to 2.2 min.", "VASP, MS2 relaxation, 10 runs: from 5.2 min (14 atoms, 128 k-points, 3 steps) to 25 min (28 atoms, 3×3×3 k-mesh, spin-polarised, 5 steps) on 16 vCPUs, summing to 2.2 h.", "VASP, MS2 relaxation (28 atoms, 64 k-points, spin-polarised, 3 steps): 44 min on 32 vCPUs (AMD EPYC).", "VASP, MS2 single point with band energies (14 atoms, 128 k-points, bands at 96 k-points, spin-polarised): 24 min on 16 vCPUs (AMD EPYC).", "Together these used 86 vCPU-hours."]}}